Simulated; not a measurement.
{"formula": "AgInS2", "space_group": "R-3m", "property": "point defect", "of": {"defect": "interstitial S"}, "method": {"name": "DD-RSH-CAM supercell at one k-point, with the atoms held where r²SCAN left them after a search in PBEsol, and corrected for its size", "program": "VASP 6.6.1, with our DFT code for the band gap and the permittivities, and pydefect 0.10.1 for the correction", "known_error": "This sort of defect wasn't checked systematically, but donors' levels deeper than 0.1 eV were 0.4 eV from measured ones on average, and anion vacancies' 0.2 eV."}, "notes": ["Only its likeliest places were calculated, so a lower one may have been missed. Only the nearest neighbours are listed, so longer bonds may be left out.", "The remaining notes are on the crystal's structure and ground state.", "The measured crystal that matches it was made under high pressure, and may be only metastable at normal pressure.", "A real form can lie above another if it is made at high pressure or temperature. DFT can also misrank two forms, as r²SCAN puts rutile above anatase, and hcp Co above bcc.", "r²SCAN puts Cu's and Ag's filled d levels too high, so such a compound's gap is typically 0.6 to 1.1 eV too narrow, and can close."], "structure": {"cell": {"a": 3.787, "c": 19.266}, "sites": [["Ag", "3a", 0, 0, 0], ["In", "3b", 0, 0, 0.5], ["S", "6c", 0, 0, 0.2442]], "relaxed_in": "r²SCAN", "starting_structure": "a calculated one from the Materials Project"}, "values": {"host_band_gap_eV": 1.16, "stable_charges": [0], "further_charges_may_be_stable": true, "transition_levels": []}, "ground_state": {"method": "r²SCAN", "program": "our DFT code", "energy_above_hull_meV_per_atom": 44, "magnetic_order": "none"}, "notes_on_the_results": {"notes": ["Charges from 0 to −2 were calculated, in a supercell of 48 atoms whose images lie 10.2 Å apart. There, at one mean-value k-point, away from Γ, VASP relaxed ten defect structures with PBEsol, and then, with r²SCAN, the best at each charge that the defect held. A relaxation stops, often at its first step in the second functional, once it is predicted to gain under 4 meV more in the first or 8 meV in the second, and that gain is counted. One that runs out of steps may have up to 50 meV left. The size correction (after Kumagai and Oba) uses a static permittivity of 17 to 28 by axis. Across a direct gap of only 0.43 eV that permittivity may be too large, and so the correction too small.", "VASP then ran DD-RSH-CAM on one of the defect's structures and on the perfect cell, with the atoms held. Those are the states that were stable in r²SCAN or might become so, and the hybrid hasn't tested any other charge. The valence-band top is the perfect cell's highest level, moved by r²SCAN's step from its k-point to the true top, and the gap of 1.2 eV is DD-RSH-CAM's by our DFT code. DD-RSH-CAM's share of exact exchange falls from 100% at short range to 11% at long range, which is the inverse of the crystal's electronic permittivity, and is half way between at 0.4 Å.", "The defect is neutral at every Fermi level, with no level found in the gap. No positive state was found to be stable in the gap. No negative state was found to be stable in the gap.", "Counting from the valence-band top, the study from r²SCAN's energies, in HSE06's gap of 0.9 eV, has no level in the gap.", "At a charge of 0, it has 1 S at 2.00 Å, and one S atom has moved 0.9 Å away from it.", "No run was made at a positive charge, since the search stops where PBEsol shows no level of the defect's own for more holes, so such a state isn't ruled out.", "The remaining notes are on the crystal's structure and ground state.", "The crystal lies 44 meV per atom above another structure of this formula, a measured one (COD 1509402) in space group I-42d."]}, "run_times": {"this_property": ["Our DFT code, r²SCAN DFPT permittivity and Born charges with their ground state (4 atoms, 500 k-points, 2,916-point k-mesh for the density and further k-points of its own for the field's response): 25 s on 16 vCPUs (AMD EPYC).", "Our DFT code, RPA@r²SCAN dielectric matrix at one q-point with its ground state (4 atoms, 4 k-points, 716 empty bands, 150 eV screening cutoff): 6 s on 4 vCPUs (AMD EPYC).", "Our DFT code, DD-RSH-CAM single point (4 atoms, 196 k-points): 28 s on 16 vCPUs (Intel Xeon).", "Our DFT code, DD-RSH-CAM's screened stand-in single point with band energies (4 atoms, 196 k-points, bands at 2 k-points): 25 s on 16 vCPUs (AMD EPYC).", "Our DFT code, r²SCAN single point (4 atoms, 108 k-points): 2 s on 4 vCPUs (AMD EPYC).", "Our DFT code, HSE06 single point with band energies (4 atoms, 196 k-points, bands at 2 k-points): 20 s on 16 vCPUs (AMD EPYC).", "Our DFT code, HSE06 single point (4 atoms, 196 k-points): 10 s on 16 vCPUs (AMD EPYC).", "Our DFT code, r²SCAN single point with band energies (4 atoms, 256 k-points, bands at 4 k-points): 3 s on 4 vCPUs (AMD EPYC).", "Our DFT code, r²SCAN DFPT Γ-point phonons, permittivity and Born charges with their ground state (4 atoms, 500 k-points, 2,916-point k-mesh for the density and further k-points of its own for the field's response): 32 s on 16 vCPUs (AMD EPYC).", "pydefect, finite-size charge corrections, 7 runs: 2 to 3 s each on 4 vCPUs, summing to 17 s.", "Its runs, timed or not, include those on the perfect crystal, and the semilocal search for the defect's structures."]}}